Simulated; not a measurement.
{"formula": "TlVI4", "space_group": "P-1", "property": "refractive index and optical absorption", "method": {"name": "r²SCAN+U+rVV10 by independent particles, moved to HSE06's gap, without excitons, local fields, phonons or spin–orbit coupling", "program": "dft", "known_error": "In our test on PbTe, whose gap spin–orbit coupling nearly closes, this method falsely made it a solar cell of 28% efficiency."}, "notes": ["Spin–orbit coupling, which is left out, may change the gap and this spectrum.", "HSE06 can hold up moments and open a false gap in a compound that is really a metal, as many with one d electron or a mixed valence are.", "The onsets share the error of HSE06's gap. In our tests on 44 magnetic insulators of 3d metals, HSE06 missed the measured gap, mostly an edge of absorption, by 0.7 eV on average, and was usually too wide.", "Coordinates of k are in the reciprocal axes of the conventional cell.", "The remaining notes are on the crystal's structure and ground state.", "In our tests on five chlorides and bromides, the gap in r²SCAN with a U was up to 1.5 eV too narrow.", "With spin–orbit coupling a gap in r²SCAN+U+rVV10 is usually too narrow, so it needn't be nearer the real one than the gap without.", "r²SCAN+U+rVV10 can choose the wrong magnetic order, or give one to a crystal that really has none.", "With a U, an order of the d orbitals can distort a crystal far more than it really does."], "caution": "Some of these results are doubtful; see the notes after them.", "values": {"refractive_index_at_long_wavelengths": 2.64, "electronic_permittivity": 6.96, "refractive_index_at_589_nm": 2.15, "refractive_index_at_589_nm_by_polarisation": {"at 30° from c": 1.78, "at 37° from a": 2.27, "at 37° from b": 2.37}, "birefringence_at_long_wavelengths": 0.748, "birefringence_at_589_nm": 0.591, "abbe_number": null, "onset_of_direct_absorption_at_1_per_μm_eV": 1.18, "onset_above_band_gap_eV": 0.29, "onset_of_direct_absorption_at_10_per_μm_eV": 1.29, "direct_absorption_at_589_nm_per_μm": 6.9, "efficiency_of_an_ideal_solar_cell_0.5_μm_thick_by_direct_absorption_percent": 22.5}, "structure": {"cell": {"a": 4.113, "b": 6.985, "c": 8.461, "alpha": 106.01, "beta": 90.31, "gamma": 106.49}, "sites": [["Tl", "1a", 0, 0, 0], ["V", "1f", 0.5, 0, 0.5], ["I", "2i", 0.1202, 0.2365, 0.4141], ["I", "2i", 0.3603, 0.7235, 0.1871]], "relaxed_in": "r²SCAN+U+rVV10 (U = 1 eV on V)", "starting_structure": "a calculated one from the Alexandria database"}, "ground_state": {"method": "r²SCAN+U+rVV10", "program": "dft", "energy_above_hull_meV_per_atom": 51, "magnetic_order": "ferromagnetic", "kind_of_order_is_decided_in_this_method": false}, "notes_on_the_results": {"notes": ["Spin–orbit coupling takes much of r²SCAN+U+rVV10's gap, so this spectrum, which lacks it, may be far from the real one.", "Every transition is moved up by 0.88 eV, which makes the least direct gap 1.18 eV, as in HSE06. The band gap in HSE06 is 0.89 eV, and without phonons nothing is absorbed between the two.", "The transition across r²SCAN+U+rVV10's least direct gap, at a point near k = (0.17, −0.19, 0.21), is weak: its Kane energy 2|p|²/m is 0.29 eV, as a mean over polarisations. No transition at that point up to 3.0 eV higher has a mean Kane energy of 1 eV.", "Some polarisation reaches 1 per μm at 1.18 eV, and at 1.49 eV all of them do, a spread of 0.31 eV. The first polarisation lies at 18° from c and the last at 27° from b, 88° apart.", "Up to 8 eV, the mean ε₂, smoothed by 0.1 eV, has peaks of 6.0 at 1.4 eV, 3.1 at 3.6 eV and 6.8 at 5.8 eV.", "Light of 589 nm lies above the direct gap, so the index there is the real part of a complex one, which we haven't tested and which can change fast with the wavelength. The mean index rises by 0.2824 from 656 to 486 nm, for an Abbe number of 4.1, which doesn't count, since the crystal absorbs at or near those wavelengths.", "Sunlight (AM1.5G) offers 52.1 mA/cm² above the band gap of 0.89 eV, of which a film 500 nm thick on a mirror, with no reflection at its front, absorbs 41.0 by direct transitions. With only the radiative loss of a perfect absorber with that gap, a film's efficiency would be 22.5%. That is as uncertain as the absorption near the edge.", "The shift exceeds the gap that it corrects, so the strength of the absorption near the edge is uncertain. Where that absorption is strong, the index is uncertain too, even at long wavelengths. In a magnet one shift for all transitions is crude, and those within an ion's own shell, which colour many such crystals, are missing. Local fields would lower the index and the absorption most for light polarised perpendicular to its layers. In our tests on four layered semiconductors, that index less the one within the layers was 0.2 to 0.6 too high, so a large birefringence may be half the real one, and a small one many times too small or of the wrong sign. With Tl, spin–orbit coupling could lower the edge by anything from almost nothing to about 1.2 eV, and no value from this spectrum is corrected for that. If p, d or f levels of Tl and I form a band edge, spin–orbit coupling mixes them, which can brighten a weak or forbidden transition, though not one that parity forbids, and can shrink the spread between polarisations.", "The remaining notes are on the crystal's structure and ground state.", "The crystal's relaxation began in space group C2/m with 6 atoms in the primitive cell, and didn't keep that symmetry.", "The magnetic order is undecided, since the lowest states are too close to rank with confidence."]}, "run_times": {"this_property": ["HSE06 single point with band energies, 2 runs (6 atoms, 40 k-points, bands at 6 k-points, spin-polarised): 53 to 54 s each on 16 vCPUs (Intel Xeon).", "PBEsol+U single point, 2 runs (6 atoms, 12 k-points, spin-polarised): 8 to 9 s each on 4 vCPUs (Intel Xeon).", "PBEsol+U search for the lowest filling of the orbitals (6 atoms, 12 k-points, spin-polarised, light settings): 41 s on 4 vCPUs (Intel Xeon).", "r²SCAN+U+rVV10 single point with independent-particle optics (6 atoms, 192 k-points, 92 bands, k·p interpolation between the k-points, spin-polarised): 61 s on 16 vCPUs (Intel Xeon).", "r²SCAN+U+rVV10 single point with independent-particle optics (6 atoms, 192 k-points, 1 k-point for the optics, 14 empty bands, spin-polarised): 1.9 min on 16 vCPUs (Intel Xeon).", "Together these used 80 vCPU-minutes."]}}